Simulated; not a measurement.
{"formula": "Au3Sn2Si", "space_group": "C2/c", "property": "relaxed structure and formation energy", "method": {"name": "r²SCAN", "program": "our DFT code", "known_error": "On alloys and other crystals with few anions or none in our tests, it missed measured formation enthalpies by 0.05 eV per atom and volumes by 1.5% on average. Its competing phases and elements may have used any of our builds. Put on one zero, their energies agreed within 0.13 meV per atom in nine of ten, but about one magnetic run in fifty ended in another state."}, "notes": ["The values with spin–orbit coupling rest on a further run, with no atom moved. All the others leave it out. In our tests on six compounds, our DFT code and VASP differed by 0.01 eV per atom on average in the coupling's effect on the formation energy.", "The hull is built from a list of measured and predicted phases of these elements, in the same method. Most of those were relaxed by a learned potential and then loosely by DFT, which in a few left the potential's cell as it was.", "In our tests the cohesive energies of 22 transition metals missed by 0.4 eV per atom on average, and a compound carries its elements' errors in proportion.", "The states at the Fermi level are averaged over about 0.1 eV.", "A label such as Au1 counts that element's sites, in the structure's order.", "The formation energy is relative to fcc Au, grey Sn and diamond Si.", "Our list of phases has no other structure of this formula, so none was compared.", "r²SCAN puts grey tin, the reference for Sn, about 0.1 eV per atom too far below white tin, the metal (against the real difference in Mehl et al., arXiv:2010.07168). So a metal's formation energy can be about 0.1 eV too high for each Sn atom, as our fit to measured intermetallics also finds, with a wide scatter. That changes its energy above the hull only where elemental Sn is a competing phase."], "structure": {"cell": {"a": 10.906, "b": 8.777, "c": 6.542, "beta": 118.98}, "sites": [["Au", "4e", 0, 0.1775, 0.25], ["Au", "8f", 0.1391, 0.3523, 0.0494], ["Sn", "8f", 0.1707, 0.0367, 0.0832], ["Si", "4e", 0, 0.4567, 0.25]], "relaxed_in": "r²SCAN", "before_relaxation": {"source": "a calculated one from the Alexandria database", "space_group": "C2/c", "cell": {"a": 10.91, "b": 8.836, "c": 6.661, "beta": 118.14}, "sites": [["Au", "4e", 0, 0.1793, 0.25], ["Au", "8f", 0.139, 0.3506, 0.0462], ["Sn", "8f", 0.1712, 0.0319, 0.0862], ["Si", "4e", 0, 0.4593, 0.25]]}}, "values": {"formation_energy_eV_per_atom": -0.007, "energy_above_hull_meV_per_atom": 84, "cohesive_energy_eV_per_atom": 3.58, "band_gap_eV": 0.0, "states_at_fermi_level_per_eV_per_atom": 0.36, "unenhanced_sommerfeld_coefficient_mJ_per_K2_per_mol_of_atoms": 0.84, "density_g_per_cm3": 10.38, "volume_Å3_per_atom": 22.82, "magnetic_order": "none", "formation_energy_with_spin_orbit_eV_per_atom": -0.023, "band_gap_with_spin_orbit_eV": 0.0, "states_at_fermi_level_with_spin_orbit_per_eV_per_atom": 0.36, "dimensions_of_bonding": 3, "is_polar": false, "nearest_neighbours_Å": {"Au–Si": 2.45, "Au–Sn": 2.78}, "neighbours": {"Au1": "1 Si at 2.45 Å, 4 Sn (2 at 2.80 and 2 at 2.86 Å) and 2 Au at 2.88 Å", "Au2": "2 Si at 2.46 and 2.61 Å, 3 Sn (1 at 2.78, 1 at 2.79 and 1 at 2.80 Å) and 1 Au at 2.88 Å", "Sn": "5 Au at 2.78 to 2.86 Å, 1 Si at 3.28 Å and 3 Sn (2 at 3.33 and 1 at 3.40 Å)", "Si": "5 Au (1 at 2.45, 2 at 2.46 and 2 at 2.61 Å) and 2 Sn at 3.28 Å"}, "shortest_distances_of_other_pairs_Å": {"Si–Si": 3.36}, "lowest_mixture_of_other_formulas": [{"formula": "AuSn", "space_group": "P6_3/mmc", "share_of_atoms": 0.667, "formation_energy_eV_per_atom": -0.13, "structure_is_from": "the Materials Project"}, {"formula": "Au4Si", "space_group": "I-42m", "share_of_atoms": 0.208, "formation_energy_eV_per_atom": -0.019, "structure_is_from": "OQMD"}, {"formula": "Si", "share_of_atoms": 0.125}], "energy_above_that_mixture_meV_per_atom": 84}, "notes_on_the_results": {"notes": ["DFT reaches this structure both by itself and after a learned potential has taken the relaxation's first steps. No distortion of lower symmetry was looked for, except any that an order of spins or orbitals brings, so the crystal may be unstable against one.", "No lower state came from starting with parallel spins."]}, "run_times": {"relaxation_and_ground_state": ["The learned potential PET-MAD, first guess at the structure, which DFT may not use (12 atoms): 15 s on 4 vCPUs (AMD EPYC).", "Our DFT code, r²SCAN single point, 3 runs (12 atoms): from 21 s (36 k-points, spin-polarised) to 32 s (120 k-points, light settings) on 4 vCPUs (Intel Xeon), summing to 79 s.", "Our DFT code, r²SCAN single point, 3 runs (12 atoms): from 12 s to 23 s (both of those: 120 k-points, spin-polarised, light settings) on 16 vCPUs (Intel Xeon), summing to 51 s.", "Our DFT code, r²SCAN relaxation, 4 runs (12 atoms): from 6 s (60 k-points, 5 steps) to 38 s (336 k-points, 4 steps) on 16 vCPUs (Intel Xeon), summing to 87 s.", "Our DFT code, r²SCAN single point with band energies (12 atoms, 180 k-points, bands at 258 k-points): 18 s on 16 vCPUs (AMD EPYC).", "Our DFT code, r²SCAN single point with density of states (12 atoms, 75 k-points, 600-point k-mesh for the density of states): 7 s on 16 vCPUs (AMD EPYC).", "Our DFT code, r²SCAN+SOC single point with density of states (12 atoms, 75 k-points, 600-point k-mesh for the density of states): 45 s on 16 vCPUs (Intel Xeon).", "Together these used 62 vCPU-minutes."]}}